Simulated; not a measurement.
{"formula": "TaNb2B6", "space_group": "P6/mmm", "property": "plasma frequency and Fermi velocity", "method": {"name": "r²SCAN", "program": "The DFT code and BoltzTraP2 26.3.1", "known_error": "In our tests on 28 metals, its plasma frequencies missed the measured ones by 13% in the median and were mostly too high, most of all in the magnets Fe and FeSn, at 1.7 and 2.6 times the measured."}, "notes": ["BoltzTraP2 interpolated the bands from 1220 irreducible k-points. The sums over the Fermi surface are at 300 K, without spin–orbit coupling. The plasma frequency is Drude's, unscreened. All electrons are taken to have one mean free path λ, which isn't calculated. Correlations that make electrons heavier are left out."], "values": {"plasma_frequency_eV": 8.3, "rms_fermi_velocity_1e5_m_per_s": 8.63, "resistivity_times_mean_free_path_1e-16_ohm_m2": 6.46, "lowest_plasma_frequency_eV": 8.21, "highest_plasma_frequency_eV": 8.48, "resistivity_times_mean_free_path_along_best_axis_1e-16_ohm_m2": 6.35, "resistivity_times_mean_free_path_along_worst_axis_1e-16_ohm_m2": 6.52}, "structure": {"cell": {"a": 5.366, "c": 3.318}, "sites": [["Ta", "1a", 0, 0, 0], ["Nb", "2c", "1/3", "2/3", 0], ["B", "6k", 0.3325, 0, 0.5]], "relaxed_in": "r²SCAN", "starting_structure": "a calculated one from the Alexandria database"}, "ground_state": {"method": "r²SCAN", "program": "dft", "energy_above_hull_meV_per_atom": 23, "magnetic_order": "none"}, "notes_on_the_results": {"notes": ["The plasma frequency is 8.21 eV in the ab plane and 8.48 along c, with a root mean square of 8.30. On their own k-mesh, these sums have 0.33 states per eV and atom at the Fermi level.", "The resistivity times λ is 6.52 × 10⁻¹⁶ Ω m² in the ab plane and 6.35 along c, with a harmonic mean of 6.46."]}, "run_times": {"this_property": ["r²SCAN single point with band energies, 2 runs (9 atoms, 768 k-points): 11 s (bands at 209 k-points) and 18 s (bands at 96 k-points) on 4 vCPUs (Intel Xeon).", "r²SCAN single point with band energies, 5 runs (9 atoms, 768 k-points): from 5 s (bands at 1,220 k-points) to 15 s (bands at 495 k-points) on 16 vCPUs, summing to 44 s.", "BoltzTraP2, band interpolation and Boltzmann transport, 4 runs (9 atoms, 5 bands): from 10 s (96 irreducible k-points) to 23 s (1,220 irreducible k-points) on 4 vCPUs (AMD EPYC), summing to 59 s.", "Together these used 18 vCPU-minutes."]}}